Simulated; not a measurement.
{"formula": "Na4Li2SnO5", "space_group": "I4mm", "property": "electric field gradients and quadrupole couplings", "method": {"name": "r²SCAN", "program": "dft", "known_error": "In our tests on 74 crystals, 83 quadrupole couplings of various elements lay typically 10% from the measured ones, and within 25% four times in five, though small ones can be far off."}, "notes": ["The gradients are for atoms at rest. Vzz is the tensor's principal value of largest size. A coupling is the size of eQVzz/h, for the isotope's tabulated quadrupole moment Q (Stone, IAEA, INDC(NDS)-0833, 2021). A site's number counts its element's sites in the structure's order.", "Spin–orbit coupling is left out, which can move the gradients at and beside Sn. In our tests it moved some heavy elements' by next to nothing, and Bi's in Bi₂Se₃ by over half.", "The remaining notes are on the crystal's structure and ground state.", "The gap in r²SCAN is typically 20 to 30% too narrow, by our tests."], "structure": {"cell": {"a": 7.25, "c": 5.231}, "sites": [["Na", "8c", 0.2007, 0.2007, 0], ["Li", "4b", 0, 0.5, 0.1246], ["Sn", "2a", 0, 0, 0.4401], ["O", "2a", 0, 0, 0.8173], ["O", "8d", 0.2818, 0, 0.3496]], "relaxed_in": "r²SCAN", "starting_structure": "a calculated one, made by putting other elements into a structure from the Materials Project or the Crystallography Open Database and relaxing it with the learned potential PET-OMat"}, "values": {"sites": {"Na": {"Vzz_1e21_V_per_m2": -1.22, "asymmetry": 0.53, "Vzz_axis": "at 46° to its shortest bond (to O)", "isotope": "23Na", "quadrupole_coupling_size_MHz": 3.07, "highest_NQR_line_MHz": 1.61}, "Li": {"Vzz_1e21_V_per_m2": 0.062, "asymmetry": 0.23, "isotope": "7Li", "quadrupole_coupling_size_MHz": 0.06, "highest_NQR_line_MHz": 0.03}, "Sn": {"Vzz_1e21_V_per_m2": 1.86, "asymmetry": 0.0}, "O1": {"Vzz_1e21_V_per_m2": 7.89, "asymmetry": 0.0, "isotope": "17O", "quadrupole_coupling_size_MHz": 4.89, "highest_NQR_line_MHz": 1.47}, "O2": {"Vzz_1e21_V_per_m2": 7.57, "asymmetry": 0.39, "isotope": "17O", "quadrupole_coupling_size_MHz": 4.69, "highest_NQR_line_MHz": 1.37}}}, "ground_state": {"method": "r²SCAN", "program": "dft", "energy_above_hull_meV_per_atom": 25, "magnetic_order": "none"}, "run_times": {"this_property": ["r²SCAN single point with electric field gradients (12 atoms, 7×7×7 k-mesh): 15 s on 4 vCPUs (Intel Xeon)."]}}